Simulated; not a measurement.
{"formula": "BaScSb", "space_group": "I4/mmm", "property": "relaxed structure and formation energy", "method": {"name": "r²SCAN+rVV10", "program": "dft"}, "notes": ["A learned potential took the relaxation's first steps, and DFT finished it. No distortion of lower symmetry was looked for, except any that an order of spins or orbitals brings, so the crystal may be unstable against one.", "The values with spin–orbit coupling rest on a further run, with no atom moved and the spins started along c. All the others leave it out.", "The hull is built from a list of measured and predicted phases of these elements, in the same method. Most of those were relaxed by a learned potential and then loosely by DFT, which in a few left the potential's cell as it was.", "In our tests the cohesive energies of 22 transition metals missed by 0.4 eV per atom on average, and a compound carries its elements' errors in proportion.", "The states at the Fermi level are averaged over about 0.1 eV.", "The formation energy is relative to bcc Ba, hcp Sc (ferromagnetic in r²SCAN+rVV10, unlike the real metal; the moments lower that metal by about 40 meV per Sc atom) and rhombohedral Sb.", "Our list of phases has no other structure of this formula, so none was compared.", "r²SCAN+rVV10 can give a metal moments that are too large, or that the real one lacks, and can choose the wrong order."], "structure": {"cell": {"a": 4.721, "c": 17.571}, "sites": [["Ba", "4e", 0, 0, 0.1748], ["Sc", "4c", 0, 0.5, 0], ["Sb", "4e", 0, 0, 0.387]], "relaxed_in": "r²SCAN+rVV10", "before_relaxation": {"source": "a calculated one from the Alexandria database", "space_group": "I4/mmm", "cell": {"a": 4.739, "c": 17.886}, "sites": [["Ba", "4e", 0, 0, 0.1731], ["Sc", "4c", 0, 0.5, 0], ["Sb", "4e", 0, 0, 0.389]]}}, "values": {"formation_energy_eV_per_atom": -0.987, "energy_above_hull_meV_per_atom": 52, "cohesive_energy_eV_per_atom": 4.07, "band_gap_eV": 0.0, "states_at_fermi_level_per_eV_per_atom": 0.64, "unenhanced_sommerfeld_coefficient_mJ_per_K2_per_mol_of_atoms": 1.51, "density_g_per_cm3": 5.16, "volume_Å3_per_atom": 32.63, "magnetic_order": "ferromagnetic", "kind_of_order_is_decided_in_this_method": true, "net_moment_μB_per_formula_unit": 0.91, "formation_energy_with_spin_orbit_eV_per_atom": -0.988, "band_gap_with_spin_orbit_eV": 0.0, "states_at_fermi_level_with_spin_orbit_per_eV_per_atom": 0.65, "dimensions_of_bonding": 3, "is_polar": false, "nearest_neighbours_Å": {"Sc–Sb": 3.08, "Ba–Sb": 3.51}, "neighbours": {"Ba": "5 Sb (4 at 3.51 and 1 at 3.73 Å), 4 Sc at 3.87 Å and 4 Ba at 4.26 Å", "Sc": "4 Sb at 3.08 Å, 4 Sc at 3.34 Å and 4 Ba at 3.87 Å", "Sb": "4 Sc at 3.08 Å and 5 Ba (4 at 3.51 and 1 at 3.73 Å)"}, "shortest_distances_of_other_pairs_Å": {"Sb–Sb": 3.97}, "lowest_mixture_of_other_formulas": [{"formula": "Ba5Sb3", "space_group": "P6_3/mcm", "share_of_atoms": 0.533, "formation_energy_eV_per_atom": -1.262, "structure_is_from": "the Materials Project"}, {"formula": "Sc2Sb", "space_group": "P4/nmm", "share_of_atoms": 0.4, "formation_energy_eV_per_atom": -0.915, "structure_is_from": "the Materials Project"}, {"formula": "Sc", "share_of_atoms": 0.067}], "energy_above_that_mixture_meV_per_atom": 52}, "notes_on_the_results": {"on_the_method": {"known_error": "On compounds with a large volume per atom in our tests, it missed measured formation enthalpies by 0.06 eV per atom and volumes by 1.7% on average. Its competing phases and elements may have used any of our builds. Put on one zero, their energies agreed within 0.13 meV per atom in nine of ten, but about one magnetic run in fifty ended in another state."}}, "run_times": {"relaxation_and_ground_state": ["The learned potential PET-MAD, first guess at the structure, which DFT may not use (6 atoms): 13 s on 4 vCPUs (Intel Xeon).", "r²SCAN+rVV10 single point, 5 runs (6 atoms): from 8 s (75 k-points, spin-polarised) to 15 s (432 k-points, spin-polarised, light settings) on 4 vCPUs (AMD EPYC), summing to 55 s.", "r²SCAN+rVV10 single point, 9 runs (spin-polarised): from 9 s (12 atoms, 144 k-points, light settings) to 27 s (24 atoms, 72 k-points, light settings) on 16 vCPUs (AMD EPYC), summing to 2.4 min.", "r²SCAN+rVV10 relaxation (6 atoms, 243 k-points, spin-polarised, 5 steps): 11 s on 16 vCPUs (AMD EPYC).", "r²SCAN+rVV10 single point (6 atoms, 243 k-points, spin-polarised, light settings): 57 s on 4 vCPUs (AMD EPYC).", "r²SCAN+rVV10 single point with band energies (6 atoms, 512 k-points, bands at 127 k-points, spin-polarised): 20 s on 16 vCPUs (AMD EPYC).", "r²SCAN+rVV10 single point with density of states (6 atoms, 147 k-points, 1,176-point k-mesh for the density of states, spin-polarised): 10 s on 16 vCPUs (AMD EPYC).", "r²SCAN+rVV10+SOC single point with density of states (6 atoms, 147 k-points, 1,176-point k-mesh for the density of states): 30 s on 16 vCPUs (AMD EPYC).", "Together these used 65 vCPU-minutes."]}}